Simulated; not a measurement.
{"formula": "RbMnBr3", "space_group": "P6_3cm", "property": "band gap", "method": {"name": "HSE06, without phonons or spin–orbit coupling", "program": "dft", "known_error": "We have no test on such salts of divalent manganese, and in our tests on ten ionic halides without moments, to which it gave 4 to 6 eV, HSE06 was 1.1 to 2.6 eV narrower than the measured band gap."}, "notes": ["Excitations within a partly filled d shell can absorb light far below this gap.", "The remaining notes are on the crystal's structure and ground state.", "r²SCAN+U+rVV10 can choose the wrong magnetic order, or give one to a crystal that really has none."], "values": {"band_gap_eV": 4.74, "gap_type": "direct", "valence_top_at": "Γ", "conduction_bottom_at": "Γ", "least_direct_gap_eV": 4.74, "sizes_of_the_largest_moments_within_atomic_spheres_μB": {"Mn": 4.53}}, "measured": ["Measured on RbMnBr3 (CsNiCl3 type, P63/mmc): ordered moment 3.6 μB (for Mn, extrapolated to 0 K, neutron diffraction)."], "structure": {"cell": {"a": 12.806, "c": 6.483}, "sites": [["Rb", "6c", 0.3354, 0, 0], ["Mn", "2a", 0, 0, 0.1787], ["Mn", "4b", "1/3", "2/3", 0.2949], ["Br", "6c", 0.1668, 0, 0.4264], ["Br", "12d", 0.1673, 0.499, 0.5464]], "relaxed_in": "r²SCAN+U+rVV10 (U = 1.7 eV on Mn)", "starting_structure": "a calculated one from the Open Quantum Materials Database"}, "ground_state": {"method": "r²SCAN+U+rVV10", "program": "dft", "energy_above_hull_meV_per_atom": 0, "band_gap_eV": 4.1, "magnetic_order": "antiferromagnetic"}, "run_times": {"this_property": ["HSE06 single point with band energies (30 atoms, 12 k-points, bands at 2 k-points, spin-polarised): 83 s on 32 vCPUs (AMD EPYC)."]}}